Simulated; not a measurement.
{"formula": "K3Ce3PuO8", "space_group": "R-3m", "property": "a calculation that gave no result", "of": {"calculation": "a fit to the energies of spin orders", "settings": {"transition": "Néel"}}, "method": {"name": "a fit to the energies of spin orders, for the crystal as relaxed in r²SCAN+U (U = 1 eV on Ce and 1 eV on Pu)", "program": "The DFT code for the ground state"}, "notes": ["The remaining notes are on the crystal's structure and ground state.", "In our tests on UO₂, CeO₂ and CeF₃, the gap in r²SCAN+U was about 1 to 3 eV too narrow (against the measured gaps in Chen and Kaltsoyannis, J. Phys. Chem. C 126, 11426, 2022; Lukens et al., Chemical Science, 2023; and Itoh et al., Journal of Luminescence, 2009).", "r²SCAN+U can choose the wrong magnetic order, or give one to a crystal that really has none."], "caution": "The crystal's structure or ground state is in some doubt; see the notes after the results.", "structure": {"cell": {"a": 7.259, "c": 18.745}, "sites": [["K", "9d", 0.5, 0, 0.5], ["Ce", "9e", 0.5, 0, 0], ["Pu", "3a", 0, 0, 0], ["O", "6c", 0, 0, 0.2701], ["O", "18h", 0.1567, 0.8433, 0.0589]], "relaxed_in": "r²SCAN+U (U = 1 eV on Ce and 1 eV on Pu)", "starting_structure": "a calculated one from the Alexandria database"}, "ground_state": {"method": "r²SCAN+U", "program": "dft", "energy_above_hull_meV_per_atom": 40, "magnetic_order": "antiferromagnetic"}, "notes_on_the_results": {"notes": ["Its orbitals are filled differently from cell to cell, so other orders of its spins wouldn't differ by their spins alone.", "The remaining notes are on the crystal's structure and ground state.", "The ground state's moments on plutonium are the spins alone, without the orbital moments that spin–orbit coupling brings. The real moments on plutonium, and their order, may be quite different, or they may vanish.", "An order of the f orbitals shifts atoms by up to 0.01 Å, which is averaged out in the structure that is given."]}}